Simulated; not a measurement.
{"formula": "La8Au2In", "space_group": "C2/m", "property": "Bader charges", "method": {"name": "r²SCAN, with Bader's analysis of the density", "program": "our DFT code", "known_error": "In our tests on over 100 crystals, our DFT code's and VASP's mean charges of an element differed by 0.01 e in the median, and by about 0.3 e at most, in perchlorates, where our DFT code's match a calculation with all the electrons."}, "notes": ["Sites are numbered by element in the order of the structure's list, and are given only where an element's atoms differ by 0.05 e or more.", "A Bader charge is not an oxidation state: in a salt it's usually smaller, and in an alloy it also counts how the atoms share the space.", "Our own script averages the atoms' charges, and gives any maximum of the density on a bond between two like atoms of a non-metal or metalloid to those atoms.", "Electrons between the atoms, as in an electride, count as an atom's unless the density has a maximum there.", "The values leave out spin–orbit coupling."], "structure": {"cell": {"a": 18.339, "b": 5.113, "c": 8.262, "beta": 114.21}, "sites": [["La", "4i", 0.0875, 0, 0.4573], ["La", "4i", 0.1792, 0, 0.9744], ["La", "4i", 0.3148, 0, 0.7082], ["La", "4i", 0.4581, 0, 0.2388], ["Au", "4i", 0.3103, 0, 0.3399], ["In", "2a", 0, 0, 0]], "relaxed_in": "r²SCAN", "starting_structure": "a calculated one from the Alexandria database"}, "values": {"mean_charges_e": {"La": 0.74, "Au": -2.08, "In": -1.74}, "charges_of_unlike_sites_e": {"La1": 0.56, "La2": 0.71, "La3": 0.98, "La4": 0.69}, "mean_basin_volumes_Å3": {"La": 29.8, "Au": 35.9, "In": 43.1}}, "ground_state": {"method": "r²SCAN", "program": "our DFT code", "energy_above_hull_meV_per_atom": 28, "magnetic_order": "none"}, "run_times": {"this_property": ["Our DFT code, r²SCAN single point with Bader charges (11 atoms, 240 k-points): 26 s on 16 vCPUs (AMD EPYC)."]}}